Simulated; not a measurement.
{"material": "amorphous Sn₀.₆Hf₀.₄O₂ on Si", "family": "amorphous insulators on silicon, germanium and other cubic channels", "design": {"channel": "Si", "host": "Sn", "guest": "Hf", "share": 0.4, "nitrogen": 0}, "what": "one periodic stack of amorphous Sn₀.₆Hf₀.₄O₂ and Si(001), with two interfaces", "formula": "Hf16Sn24O96Si88", "method": "A stack is periodic, with two abrupt interfaces on Si(001), and has no native oxide, interlayer, hydrogen or fixed charge. The insulator has just enough extra anions to take the electrons of the faces' cut bonds. The insulator was melted and quenched between the faces by the learned potential PET-MAD, with every mass set to 25 u, under restraints that keep the channel whole, its back bonds free of anions, the anions apart and the film unpolarised. Then r²SCAN relaxed it for up to about eight steps at one k-point, with the channel's inner planes held, and lined up the two sides by the potentials at their atoms. The insulator's edges are medians over 6 cells of the glass alone, which PET-MAD quenched and r²SCAN relaxed. They are from PBE0 with 1/ε∞ of exact exchange, in one snapshot of PET-MAD's zero-point and 300 K vibrations. The channel's edges are HSE06's at r²SCAN's lattice, with the valence edge raised as spin–orbit coupling raises r²SCAN's. The code is our DFT code, but for the channel's lattice and spin–orbit shift and the glass's ε∞, which are VASP's.", "check_against_measurements": {"summary": "This method failed its check, against internal photoemission from one group on 12 channels and photoemission from seven groups on silicon. Between channels, a change in the insulator's conduction edge over the channel's valence edge was 0.68 eV off (root mean square), where 0.5 was allowed and predicting no change gives 0.70. A change of insulator was 0.69 eV off for electrons, against 0.64, and 0.87 for holes, against 0.92. Without silica, both were about twice as far off as predicting no change. Against internal photoemission, the conduction edges of insulators other than silica lay 0.5 eV too low on silicon, on average, and 0.5 eV too high on germanium. Barriers for holes were 0.7 eV too high on average, and Al₂O₃'s and HfO₂'s on silicon 0.9 to 2.3 eV too high. Nine of the alloy channels weren't compared, SiGe among them. The channel's gap, which the barrier for electrons subtracts, is unchecked, as are the density, the permittivity and the bonds.", "properties": {}}, "caveats": ["The potential feels no long-range field, and it sets where the ions near the interface end up, and so the interface's dipole. Melting eight pairs again in r²SCAN moved their mean barriers by up to 0.7 eV, and the standard errors leave that out.", "A stack has a gap if r²SCAN gives it over 0.3 eV at its one k-point. The others are averaged in, and the mean is unsound if they are the majority.", "By our own rule, a cell is partly crystallised if its cations' strongest Bragg peak is over half a perfect crystal's. Glassy ones have 0.15 to 0.4 of it, and some lie between.", "The hybrid's gaps of these glasses can miss those of real films by about 2 eV either way. Silica's is 9.9 eV against a measured 8.9 (Afanas'ev and Stesmans, 2000)."], "this_stack": {"electron_barrier_ev": null, "hole_barrier_ev": null, "r2scan_gap_at_one_k_point_ev": 0.14}, "mean_of_all_stacks": {"electron_barrier_ev": null, "hole_barrier_ev": null, "percent_with_a_gap": 40.0}, "partly_crystallised": false, "strongest_bragg_peak_of_the_cations": 0.246, "mean_atom_of_the_channel_faces": {"bonds_to_insulator_anions": 2.25, "bonds_to_insulator_cations": 0.0, "bonds_along_the_face": 0.0, "share_with_under_four_bonds": 0.0}, "largest_force_left_ev_angstrom": 0.132, "quench_ps": 13.8, "structure_from_learned_potential": {"lattice_angstrom": [[10.88, 0.0, 0.0], [0.0, 10.88, 0.0], [0.0, 0.0, 31.792]], "sites_fractional": [["Si", 0.9627, 0.9844, 0.4252], ["Si", 0.2641, 0.2833, 0.4302], ["Si", 0.9888, 0.521, 0.4347], ["Si", 0.1774, 0.742, 0.4508], ["Si", 0.5113, 0.0238, 0.4252], ["Si", 0.7065, 0.2491, 0.4257], ["Si", 0.3924, 0.5446, 0.4467], ["Si", 0.7572, 0.7777, 0.4242], ["Si", 0.1143, 0.3845, 0.3894], ["Si", 0.367, 0.1354, 0.3852], ["Si", 0.1208, 0.8678, 0.3899], ["Si", 0.4408, 0.5634, 0.3777], ["Si", 0.6004, 0.3961, 0.3787], ["Si", 0.8617, 0.1377, 0.3846], ["Si", 0.6186, 0.8826, 0.3821], ["Si", 0.8653, 0.6265, 0.3853], ["Si", 0.0002, 0.2538, 0.3438], ["Si", 0.2456, 0.9975, 0.3452], ["Si", 0.9994, 0.7474, 0.3435], ["Si", 0.2522, 0.496, 0.3441], ["Si", 0.4957, 0.2473, 0.34], ["Si", 0.7495, 0.0035, 0.3408], ["Si", 0.5023, 0.746, 0.3425], ["Si", 0.7494, 0.5007, 0.3408], ["Si", 0.125, 0.125, 0.2994], ["Si", 0.375, 0.375, 0.2994], ["Si", 0.125, 0.625, 0.2994], ["Si", 0.375, 0.875, 0.2994], ["Si", 0.625, 0.125, 0.2994], ["Si", 0.875, 0.375, 0.2994], ["Si", 0.625, 0.625, 0.2994], ["Si", 0.875, 0.875, 0.2994], ["Si", 0.0, 0.0, 0.2567], ["Si", 0.25, 0.25, 0.2567], ["Si", 0.0, 0.5, 0.2567], ["Si", 0.25, 0.75, 0.2567], ["Si", 0.5, 0.0, 0.2567], ["Si", 0.75, 0.25, 0.2567], ["Si", 0.5, 0.5, 0.2567], ["Si", 0.75, 0.75, 0.2567], ["Si", 0.125, 0.375, 0.2139], ["Si", 0.375, 0.125, 0.2139], ["Si", 0.125, 0.875, 0.2139], ["Si", 0.375, 0.625, 0.2139], ["Si", 0.625, 0.375, 0.2139], ["Si", 0.875, 0.125, 0.2139], ["Si", 0.625, 0.875, 0.2139], ["Si", 0.875, 0.625, 0.2139], ["Si", 0.0, 0.25, 0.1711], ["Si", 0.25, 0.0, 0.1711], ["Si", 0.0, 0.75, 0.1711], ["Si", 0.25, 0.5, 0.1711], ["Si", 0.5, 0.25, 0.1711], ["Si", 0.75, 0.0, 0.1711], ["Si", 0.5, 0.75, 0.1711], ["Si", 0.75, 0.5, 0.1711], ["Si", 0.125, 0.125, 0.1283], ["Si", 0.375, 0.375, 0.1283], ["Si", 0.125, 0.625, 0.1283], ["Si", 0.375, 0.875, 0.1283], ["Si", 0.625, 0.125, 0.1283], ["Si", 0.875, 0.375, 0.1283], ["Si", 0.625, 0.625, 0.1283], ["Si", 0.875, 0.875, 0.1283], ["Si", 0.9979, 0.0046, 0.0832], ["Si", 0.2541, 0.2462, 0.0845], ["Si", 0.0041, 0.4959, 0.0853], ["Si", 0.2439, 0.7577, 0.0865], ["Si", 0.5016, 0.9949, 0.0847], ["Si", 0.7424, 0.2564, 0.0841], ["Si", 0.4987, 0.5015, 0.084], ["Si", 0.7555, 0.7487, 0.0859], ["Si", 0.1347, 0.3732, 0.0403], ["Si", 0.3773, 0.1182, 0.0413], ["Si", 0.1278, 0.8824, 0.0406], ["Si", 0.3647, 0.6288, 0.0455], ["Si", 0.6196, 0.3829, 0.0376], ["Si", 0.8652, 0.1279, 0.0416], ["Si", 0.6384, 0.874, 0.0413], ["Si", 0.8868, 0.6295, 0.0439], ["Si", 0.9379, 0.255, 0.9885], ["Si", 0.275, 0.9779, 0.9951], ["Si", 0.0257, 0.7381, 0.9983], ["Si", 0.2288, 0.5272, 0.0018], ["Si", 0.5126, 0.2261, 0.9975], ["Si", 0.727, 0.0216, 0.9982], ["Si", 0.448, 0.7392, 0.9909], ["Si", 0.7761, 0.4978, 0.0008], ["O", 0.8128, 0.941, 0.6919], ["O", 0.3403, 0.4052, 0.4463], ["O", 0.9431, 0.8176, 0.7597], ["O", 0.9869, 0.8058, 0.9548], ["O", 0.1688, 0.7239, 0.7766], ["O", 0.3853, 0.8411, 0.7557], ["Hf", 0.9241, 0.1925, 0.7707], ["O", 0.9292, 0.7974, 0.8499], ["O", 0.2378, 0.5756, 0.6403], ["O", 0.3237, 0.0642, 0.8522], ["O", 0.4927, 1.0, 0.909], ["Sn", 0.5406, 0.2825, 0.899], ["O", 0.6642, 0.7056, 0.5589], ["O", 0.4184, 0.8306, 0.8444], ["O", 0.861, 0.1308, 0.6325], ["O", 0.9593, 0.6289, 0.6516], ["O", 0.2905, 0.029, 0.5331], ["O", 0.1414, 0.9354, 0.8759], ["O", 0.0259, 0.2748, 0.5293], ["Sn", 0.5705, 0.6871, 0.5089], ["O", 0.4966, 0.5443, 0.4831], ["Sn", 0.5975, 0.6769, 0.7054], ["O", 0.7523, 0.5928, 0.9623], ["O", 0.7544, 0.9612, 0.953], ["O", 0.1699, 0.777, 0.5862], ["O", 0.6414, 0.9224, 0.8294], ["O", 0.0632, 0.2021, 0.8698], ["O", 0.2282, 0.9976, 0.7838], ["O", 0.2922, 0.4758, 0.9584], ["O", 0.9951, 0.0283, 0.8], ["Hf", 0.8363, 0.9107, 0.8128], ["O", 0.6961, 0.5871, 0.8581], ["Sn", 0.33, 0.6555, 0.7612], ["O", 0.272, 0.2435, 0.748], ["Sn", 0.0475, 0.7896, 0.8962], ["Hf", 0.329, 0.9282, 0.9001], ["O", 0.4948, 0.4903, 0.6145], ["Hf", 0.3796, 0.8823, 0.6884], ["O", 0.1759, 0.8326, 0.4909], ["O", 0.7474, 0.4854, 0.7684], ["Sn", 0.2047, 0.1938, 0.6891], ["Hf", 0.129, 0.7164, 0.642], ["O", 0.6335, 0.7819, 0.8951], ["O", 0.0053, 0.5279, 0.7344], ["Sn", 0.3125, 0.5817, 0.9067], ["O", 0.4157, 0.6861, 0.6963], ["Sn", 0.4437, 0.2131, 0.7273], ["O", 0.7617, 0.4213, 0.662], ["Sn", 0.8836, 0.6371, 0.7671], ["O", 0.5734, 0.8746, 0.704], ["Sn", 0.6534, 0.4049, 0.6091], ["O", 0.194, 0.8306, 0.6918], ["Hf", 0.9908, 0.2062, 0.5914], ["O", 0.6068, 0.23, 0.6079], ["O", 0.6267, 0.1312, 0.9899], ["O", 0.4761, 0.9746, 0.4713], ["Sn", 0.8507, 0.3429, 0.5175], ["O", 0.8594, 0.2953, 0.7224], ["O", 0.2414, 0.0226, 0.9481], ["O", 0.9324, 0.5368, 0.82], ["O", 0.3645, 0.3042, 0.6738], ["O", 0.3675, 0.8615, 0.9795], ["O", 0.9297, 0.1903, 0.9436], ["Sn", 0.9938, 0.5388, 0.8821], ["O", 0.238, 0.7479, 0.906], ["Hf", 0.6259, 0.601, 0.9186], ["O", 0.061, 0.057, 0.5642], ["Sn", 0.3827, 0.493, 0.6661], ["Hf", 0.8233, 0.7774, 0.6569], ["O", 0.1054, 0.1308, 0.6412], ["O", 0.4559, 0.5784, 0.8675], ["O", 0.5846, 0.7788, 0.0046], ["Sn", 0.1413, 0.0762, 0.835], ["O", 0.8318, 0.2584, 0.8194], ["O", 0.56, 0.496, 0.698], ["Sn", 0.9676, 0.0231, 0.6674], ["O", 0.4191, 0.8602, 0.6286], ["O", 0.5012, 0.6188, 0.7849], ["O", 0.8724, 0.3959, 0.8854], ["O", 0.3034, 0.6614, 0.4563], ["Hf", 0.95, 0.4417, 0.6738], ["O", 0.6826, 0.1707, 0.8959], ["Hf", 0.4073, 0.9649, 0.8023], ["O", 0.6105, 0.136, 0.43], ["Sn", 0.7126, 0.0898, 0.5937], ["O", 0.7884, 0.0508, 0.7678], ["O", 0.7418, 0.7451, 0.7927], ["O", 0.5125, 0.0679, 0.7627], ["O", 0.0709, 0.2845, 0.787], ["O", 0.9925, 0.3703, 0.6195], ["O", 0.3477, 0.0668, 0.6935], ["Hf", 0.1205, 0.1146, 0.5103], ["O", 0.5228, 0.3459, 0.7623], ["Hf", 0.5927, 0.7359, 0.8337], ["O", 0.2811, 0.4929, 0.7998], ["O", 0.7426, 0.2828, 0.4728], ["Hf", 0.6673, 0.9703, 0.8973], ["O", 0.6506, 0.7106, 0.6438], ["O", 0.7816, 0.6764, 0.7112], ["O", 0.071, 0.6374, 0.4514], ["Sn", 0.4679, 0.1083, 0.5209], ["O", 0.5985, 0.4286, 0.9275], ["O", 0.0801, 0.2859, 0.0016], ["Sn", 0.4512, 0.4397, 0.8182], ["O", 0.825, 0.1874, 0.556], ["O", 0.2814, 0.5152, 0.7215], ["O", 0.6037, 0.3587, 0.8408], ["Hf", 0.8756, 0.1969, 0.884], ["Hf", 0.6843, 0.3721, 0.7226], ["O", 0.5776, 0.9952, 0.5627], ["O", 0.1708, 0.4712, 0.8851], ["O", 0.2337, 0.2084, 0.472], ["Sn", 0.271, 0.8511, 0.5441], ["Sn", 0.1128, 0.8843, 0.7523], ["O", 0.0136, 0.0463, 0.4676], ["O", 0.7366, 0.9104, 0.6137], ["O", 0.9878, 0.8601, 0.6417], ["O", 0.4462, 0.244, 0.9522], ["O", 0.1248, 0.6277, 0.9856], ["Sn", 0.2207, 0.2884, 0.9139], ["O", 0.061, 0.0577, 0.7203], ["O", 0.6219, 0.1924, 0.7031], ["O", 0.4409, 0.7808, 0.5424], ["O", 0.4592, 0.6622, 0.9468], ["O", 0.8666, 0.3863, 0.9854], ["Sn", 0.1601, 0.4116, 0.7551], ["Sn", 0.6665, 0.0199, 0.725], ["O", 0.3817, 0.3275, 0.8689], ["O", 0.8607, 0.8795, 0.4381], ["O", 0.7473, 0.4422, 0.5566], ["O", 0.9217, 0.4584, 0.4739], ["Sn", 0.7716, 0.4346, 0.8308], ["Hf", 0.5745, 0.8246, 0.5962], ["O", 0.0989, 0.3424, 0.6971], ["O", 0.8377, 0.0218, 0.8668], ["O", 0.6882, 0.7198, 0.4642]]}, "structure_after_r2scan": {"lattice_angstrom": [[10.88, 0.0, 0.0], [0.0, 10.88, 0.0], [0.0, 0.0, 31.792]], "sites_fractional": [["Si", 0.9574, 0.9935, 0.4241], ["Si", 0.2693, 0.3025, 0.4317], ["Si", 0.9849, 0.5265, 0.4336], ["Si", 0.1608, 0.7534, 0.4499], ["Si", 0.519, 0.0139, 0.4251], ["Si", 0.6989, 0.2485, 0.4278], ["Si", 0.3875, 0.5678, 0.4477], ["Si", 0.7604, 0.7838, 0.4223], ["Si", 0.1153, 0.3911, 0.3901], ["Si", 0.3695, 0.1389, 0.3898], ["Si", 0.1134, 0.8774, 0.3888], ["Si", 0.4396, 0.5667, 0.3786], ["Si", 0.5982, 0.3964, 0.3809], ["Si", 0.8569, 0.1458, 0.3848], ["Si", 0.6214, 0.8825, 0.3794], ["Si", 0.8635, 0.6293, 0.3846], ["Si", 0.0015, 0.2566, 0.3442], ["Si", 0.2485, 0.002, 0.3462], ["Si", 0.999, 0.7485, 0.3429], ["Si", 0.2537, 0.4994, 0.3439], ["Si", 0.4966, 0.2464, 0.3412], ["Si", 0.7517, 0.0074, 0.3402], ["Si", 0.5006, 0.7453, 0.3417], ["Si", 0.7479, 0.4992, 0.3413], ["Si", 0.125, 0.125, 0.2994], ["Si", 0.375, 0.375, 0.2994], ["Si", 0.125, 0.625, 0.2994], ["Si", 0.375, 0.875, 0.2994], ["Si", 0.625, 0.125, 0.2994], ["Si", 0.875, 0.375, 0.2994], ["Si", 0.625, 0.625, 0.2994], ["Si", 0.875, 0.875, 0.2994], ["Si", 0.0, 0.0, 0.2567], ["Si", 0.25, 0.25, 0.2567], ["Si", 0.0, 0.5, 0.2567], ["Si", 0.25, 0.75, 0.2567], ["Si", 0.5, 0.0, 0.2567], ["Si", 0.75, 0.25, 0.2567], ["Si", 0.5, 0.5, 0.2567], ["Si", 0.75, 0.75, 0.2567], ["Si", 0.125, 0.375, 0.2139], ["Si", 0.375, 0.125, 0.2139], ["Si", 0.125, 0.875, 0.2139], ["Si", 0.375, 0.625, 0.2139], ["Si", 0.625, 0.375, 0.2139], ["Si", 0.875, 0.125, 0.2139], ["Si", 0.625, 0.875, 0.2139], ["Si", 0.875, 0.625, 0.2139], ["Si", 0.0, 0.25, 0.1711], ["Si", 0.25, 0.0, 0.1711], ["Si", 0.0, 0.75, 0.1711], ["Si", 0.25, 0.5, 0.1711], ["Si", 0.5, 0.25, 0.1711], ["Si", 0.75, 0.0, 0.1711], ["Si", 0.5, 0.75, 0.1711], ["Si", 0.75, 0.5, 0.1711], ["Si", 0.125, 0.125, 0.1283], ["Si", 0.375, 0.375, 0.1283], ["Si", 0.125, 0.625, 0.1283], ["Si", 0.375, 0.875, 0.1283], ["Si", 0.625, 0.125, 0.1283], ["Si", 0.875, 0.375, 0.1283], ["Si", 0.625, 0.625, 0.1283], ["Si", 0.875, 0.875, 0.1283], ["Si", 0.9988, 0.0033, 0.0838], ["Si", 0.255, 0.2435, 0.0852], ["Si", 0.0053, 0.4934, 0.0857], ["Si", 0.2449, 0.7562, 0.087], ["Si", 0.5028, 0.9932, 0.0851], ["Si", 0.7429, 0.2553, 0.0843], ["Si", 0.5007, 0.4995, 0.0847], ["Si", 0.7554, 0.7483, 0.0864], ["Si", 0.1354, 0.3682, 0.0418], ["Si", 0.3773, 0.116, 0.0417], ["Si", 0.126, 0.8784, 0.0411], ["Si", 0.3656, 0.6257, 0.047], ["Si", 0.6189, 0.3806, 0.0377], ["Si", 0.8674, 0.1275, 0.0424], ["Si", 0.6392, 0.8743, 0.0427], ["Si", 0.8853, 0.6265, 0.0453], ["Si", 0.939, 0.2548, 0.9895], ["Si", 0.2738, 0.9745, 0.9976], ["Si", 0.026, 0.7293, 0.0006], ["Si", 0.2297, 0.5212, 0.0045], ["Si", 0.5128, 0.224, 0.9984], ["Si", 0.7274, 0.0223, 0.0003], ["Si", 0.4485, 0.7369, 0.9931], ["Si", 0.7764, 0.4949, 0.0026], ["O", 0.8043, 0.9606, 0.6934], ["O", 0.339, 0.4255, 0.4513], ["O", 0.9407, 0.8156, 0.7608], ["O", 0.9819, 0.7937, 0.9567], ["O", 0.1698, 0.7293, 0.7797], ["O", 0.3981, 0.8366, 0.7603], ["Hf", 0.9246, 0.1847, 0.7733], ["O", 0.9273, 0.7919, 0.8528], ["O", 0.2199, 0.5867, 0.6455], ["O", 0.3276, 0.0535, 0.8567], ["O", 0.4942, 0.9874, 0.9129], ["Sn", 0.5423, 0.2786, 0.8994], ["O", 0.6431, 0.7512, 0.5498], ["O", 0.4131, 0.8169, 0.8486], ["O", 0.8557, 0.1469, 0.6325], ["O", 0.9557, 0.6529, 0.6476], ["O", 0.2845, 0.0429, 0.5277], ["O", 0.1428, 0.9239, 0.8794], ["O", 0.0152, 0.2867, 0.5291], ["Sn", 0.5468, 0.7606, 0.4981], ["O", 0.4819, 0.5949, 0.4857], ["Sn", 0.5959, 0.6811, 0.698], ["O", 0.7506, 0.5898, 0.9638], ["O", 0.7554, 0.9609, 0.9549], ["O", 0.1618, 0.7988, 0.589], ["O", 0.6231, 0.9182, 0.8289], ["O", 0.0583, 0.1902, 0.8674], ["O", 0.2359, 0.9942, 0.7865], ["O", 0.2924, 0.4663, 0.9607], ["O", 0.0008, 0.0134, 0.8014], ["Hf", 0.8342, 0.9025, 0.8143], ["O", 0.6952, 0.5795, 0.8589], ["Sn", 0.3305, 0.6586, 0.7651], ["O", 0.2604, 0.2535, 0.7491], ["Sn", 0.0453, 0.78, 0.8991], ["Hf", 0.329, 0.9175, 0.9058], ["O", 0.4878, 0.5045, 0.6165], ["Hf", 0.38, 0.8923, 0.6927], ["O", 0.1535, 0.8405, 0.4916], ["O", 0.7469, 0.4817, 0.7672], ["Sn", 0.1984, 0.2073, 0.6896], ["Hf", 0.1252, 0.7402, 0.6442], ["O", 0.6403, 0.7756, 0.8954], ["O", 0.9985, 0.5405, 0.731], ["Sn", 0.3131, 0.5772, 0.9106], ["O", 0.4144, 0.6905, 0.6974], ["Sn", 0.4337, 0.2173, 0.7297], ["O", 0.7727, 0.4332, 0.664], ["Sn", 0.8744, 0.6377, 0.7652], ["O", 0.5737, 0.8818, 0.7045], ["Sn", 0.6507, 0.4262, 0.611], ["O", 0.1938, 0.8408, 0.6968], ["Hf", 0.9866, 0.2153, 0.59], ["O", 0.6054, 0.2519, 0.6131], ["O", 0.6284, 0.1318, 0.9897], ["O", 0.4965, 0.9426, 0.4723], ["Sn", 0.8417, 0.3568, 0.5169], ["O", 0.8376, 0.262, 0.726], ["O", 0.2396, 0.0202, 0.9505], ["O", 0.929, 0.536, 0.8175], ["O", 0.3559, 0.3147, 0.6752], ["O", 0.3651, 0.8572, 0.9801], ["O", 0.929, 0.1921, 0.9439], ["Sn", 0.9992, 0.5333, 0.8778], ["O", 0.2344, 0.7398, 0.9114], ["Hf", 0.6269, 0.5943, 0.92], ["O", 0.0711, 0.074, 0.5639], ["Sn", 0.3728, 0.503, 0.6674], ["Hf", 0.8172, 0.802, 0.6558], ["O", 0.0965, 0.1437, 0.6432], ["O", 0.4552, 0.5683, 0.8716], ["O", 0.5845, 0.7813, 0.0055], ["Sn", 0.1463, 0.0604, 0.8384], ["O", 0.8264, 0.2518, 0.8213], ["O", 0.5599, 0.4991, 0.6967], ["Sn", 0.9565, 0.049, 0.6719], ["O", 0.4126, 0.8661, 0.6338], ["O", 0.4953, 0.609, 0.7906], ["O", 0.8778, 0.3936, 0.8841], ["O", 0.2921, 0.6837, 0.4522], ["Hf", 0.9607, 0.4697, 0.6664], ["O", 0.6809, 0.1636, 0.8962], ["Hf", 0.4201, 0.958, 0.8086], ["O", 0.6161, 0.1246, 0.4367], ["Sn", 0.7035, 0.1093, 0.5955], ["O", 0.7834, 0.0432, 0.7725], ["O", 0.739, 0.7418, 0.7945], ["O", 0.5049, 0.0712, 0.7648], ["O", 0.0508, 0.306, 0.7859], ["O", 0.0018, 0.3834, 0.6158], ["O", 0.3394, 0.0765, 0.6957], ["Hf", 0.1145, 0.1353, 0.5073], ["O", 0.5172, 0.3492, 0.7629], ["Hf", 0.5881, 0.728, 0.8355], ["O", 0.2742, 0.4946, 0.8021], ["O", 0.7288, 0.2891, 0.4756], ["Hf", 0.6679, 0.9639, 0.9003], ["O", 0.6507, 0.7183, 0.6384], ["O", 0.7756, 0.6929, 0.7092], ["O", 0.0611, 0.6432, 0.4533], ["Sn", 0.4635, 0.1108, 0.5172], ["O", 0.607, 0.4204, 0.9284], ["O", 0.0826, 0.2851, 0.0014], ["Sn", 0.446, 0.4375, 0.8198], ["O", 0.8179, 0.1972, 0.5563], ["O", 0.281, 0.5222, 0.7243], ["O", 0.6016, 0.3555, 0.841], ["Hf", 0.8749, 0.1919, 0.8846], ["Hf", 0.6844, 0.3689, 0.7215], ["O", 0.5621, 0.0199, 0.5668], ["O", 0.174, 0.4661, 0.8873], ["O", 0.235, 0.2288, 0.4741], ["Sn", 0.2483, 0.8708, 0.5428], ["Sn", 0.1095, 0.8892, 0.7558], ["O", 0.0102, 0.06, 0.4662], ["O", 0.726, 0.9288, 0.6147], ["O", 0.9851, 0.8833, 0.6481], ["O", 0.4453, 0.242, 0.9526], ["O", 0.1254, 0.6198, 0.987], ["Sn", 0.2274, 0.2843, 0.9159], ["O", 0.0547, 0.0724, 0.7241], ["O", 0.6081, 0.194, 0.7039], ["O", 0.4184, 0.8102, 0.5448], ["O", 0.4612, 0.6581, 0.9488], ["O", 0.8701, 0.3874, 0.9862], ["Sn", 0.1509, 0.423, 0.755], ["Sn", 0.6605, 0.0286, 0.7287], ["O", 0.3813, 0.3196, 0.8695], ["O", 0.8607, 0.8864, 0.4389], ["O", 0.7555, 0.4552, 0.5614], ["O", 0.915, 0.4616, 0.4724], ["Sn", 0.7705, 0.4299, 0.8301], ["Hf", 0.5617, 0.8415, 0.5943], ["O", 0.0908, 0.3565, 0.6964], ["O", 0.8335, 0.0148, 0.8671], ["O", 0.689, 0.7276, 0.462]]}, "definitions": "The barrier for holes is the channel's valence edge less the insulator's, and that for electrons is the insulator's conduction edge less the channel's. By our own rule, the glass's valence edge passes over one filled level for every 20 anions, which in oxides usually puts it 0.2 to 0.7 eV under the highest, and with nitrogen can put it further. Its conduction edge passes over up to as many empty levels that are spread over fewer than ten atoms.", "notes_on_the_results": {"why_null": "Most of this design's stacks have no gap, so charge can cross their interfaces and pin the line-up. The mean barriers are left null, as are those of each stack with no gap."}, "run_times": ["r²SCAN and HSE06 on the channel's crystal in our DFT code (8 atoms): 26 s on 16 vCPUs (Intel Xeon).", "melt, quench and vibrations of the glass with PET-MAD, 6 runs (105 atoms): 1,326 to 1,436 s each on 4 vCPUs (Intel Xeon).", "r²SCAN relaxation of the glass in our DFT code, 6 runs (105 atoms): 171 to 917 s each on 16 vCPUs (AMD EPYC, Intel Xeon).", "levels of the glass in our DFT code, once with HSE06 and twice with dielectric-dependent PBE0, 6 runs (105 atoms): 366 to 795 s each on 16 vCPUs (AMD EPYC, Intel Xeon).", "melt and quench of the insulator on the channel with PET-MAD, 10 runs (224 atoms): 489 to 1,281 s each on 16 vCPUs (AMD EPYC, Intel Xeon).", "r²SCAN relaxation of the stack in our DFT code, 10 runs (224 atoms): 305 to 777 s each on 16 vCPUs (AMD EPYC, Intel Xeon)."]}